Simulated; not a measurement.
{"film": "amorphous SiOₓ with x = 1.5", "guest": "Rb", "method": "Plane-wave PAW DFT in our DFT code, at Γ, in fixed periodic cells with one added atom of the guest. Many starts were proposed by a learned potential, and r²SCAN found every structure here, with a cutoff of 330 eV, coarse grids and a held total spin. Energies are single points at those structures, with a free spin and the program's search for lower electronic states, in r²SCAN, r²SCAN+rVV10 and PBEsol at 570 eV, and in HSE06 and DD-PBE0 at 510 eV. (The cutoffs are smooth, and the program's warnings quote their upper ends, 10% higher.) Another method may prefer another site, spin or path than r²SCAN's. DD-PBE0 is PBE0 with 1/ε∞ of exact exchange, here 0.39. A full shell with a wide gap was tested for a magnetic state only in r²SCAN. There is no spin–orbit coupling, and no thermal or zero-point term. A cell's highest filled and lowest empty Kohn–Sham levels are given where they lie at the guest, shifted for its images, which can put them outside the gap.", "cells": "The film is modelled by 5 periodic cells, with no surface, which were chosen from 12 for a low energy and a wide gap. Each was built from chosen groups, with no dangling bond, by Wooten, Winer and Weaire's bond switching on our own rough springs, at a chosen 2.2 g/cm³, so its chemistry is assumed, and a deposited film has more defects. The learned potential PET-MAD-S 1.6 then relaxed each, with or without a brief anneal, and kept whichever of 60 or more local disturbances lowered it, and r²SCAN+rVV10 relaxed it to zero stress. This record uses 2 of them.", "check_against_measurements": "We found no measured energy of solution or charge level to check these against. Ten ions' bonds in silica, two silicate glasses and As₂Se₃ were a mean of 3.7% from those in X-ray absorption, and mostly too long, which missed our mark of 3%. The measured ions have compensating charges nearby, which these lack, and six are in a glass of another composition.", "known_errors": "Cells scatter by a median 0.14 eV, and in 10 trials another seed's first search moved the stablest energy by a mean of 0.15 eV (each about 6% of a typical one), and at worst by 0.65 eV. In cells four times as large, 9 energies at charge +1 moved by a mean of 0.02 eV (about 1%), 16 at +2 by 0.10 eV (2%), and 10 at higher charges by 0.25 eV (5%), and at worst by 0.53 eV. About a tenth of charged sites have a potential that is centred away from the guest, and can be further off. VASP's r²SCAN, at the same structures, differed from 21 energies of solution by a mean of 0.04 eV (1.5%). A search twice as hard found a site over 0.1 eV lower for 16 of 81 charges, and ended that much higher for 3. Real films have rarer and deeper sites, and other defects, than a few small cells do, and their density may differ.", "film_alone": {"atoms_in_a_cell": {"Si": 44, "O": 66}, "density_g_per_cm3": 2.22, "r²SCAN_permittivity_at_Γ_as_a_median_of_three_cells": {"static": 4.45, "optical": 2.58}, "gap_at_Γ_eV": {"r²SCAN": 3.25, "r²SCAN+rVV10": 3.2, "PBEsol": 2.83, "HSE06": 4.02, "DD-PBE0": 5.84}}, "definitions": "An energy of solution is that of moving one atom from its own crystal (bcc Rb, relaxed in each semilocal method on a dense mesh), or from the vacuum, to the lowest site found in a cell. Any electrons go to or from the middle of that method's gap. A real contact sets another Fermi level, and each eV higher adds the charge × 1 eV, so a negative energy needn't mean that the metal dissolves. A charge is the whole cell's, and needn't be the guest's oxidation state. Its images are corrected by Kumagai and Oba's scheme. Charges from 0 to +1 were tried. A learned potential relaxed over 100 starts in a cell, in its voids and its bonds, and at each charge r²SCAN relaxed the lowest few and some others. The guest replaces no atom, so a slow reaction with the film could end lower. A charge has values only if r²SCAN leaves no loose electron, hole or spin in the film in at least half of the cells, though the film's own bonds may take up or give a pair of electrons. A level under 0 or over the gap lies in a band. Two of the film's atoms count as bonded up to 0.33 Å over their covalent radii's sum, unless both are Si, Ge, B or P and they share two or more N, O or C neighbours. A bond is listed as broken or made only if their distance also changes by over 0.5 Å, and a metal's contacts with metals, Si or Ge aren't listed.", "stablest_charge_at_mid-gap": {"r²SCAN": "+1", "r²SCAN+rVV10": "+1", "PBEsol": "+1", "HSE06": "+1", "DD-PBE0": "+1"}, "its_mean_energy_of_solution_eV": {"from_its_crystal": {"r²SCAN": -1.75, "r²SCAN+rVV10": -1.96, "PBEsol": -1.51}, "from_the_free_atom": {"r²SCAN": -2.5, "r²SCAN+rVV10": -2.79, "PBEsol": -2.34, "HSE06": -2.28, "DD-PBE0": -2.4}}, "references'_moments_μB": {"the_free_atom": 1.0}, "methods_agree_on": {"the_sign_from_its_crystal": true, "the_sign_from_the_free_atom": true}, "by_charge": {"+1": {"mean_from_its_crystal_eV": {"r²SCAN": -1.75, "r²SCAN+rVV10": -1.96, "PBEsol": -1.51}, "mean_from_the_free_atom_eV": {"r²SCAN": -2.5, "r²SCAN+rVV10": -2.79, "PBEsol": -2.34, "HSE06": -2.28, "DD-PBE0": -2.4}, "r²SCAN_lowest_sites": {"cell 1": {"from_its_crystal_eV": -1.84, "charge_correction_in_that_eV": 0.41, "film's_bonds_changed": {"broken": {"Si–Si": 1, "Si–O": 1}, "made": {"Si–O": 1, "Si–Si": 1}}, "neighbours_Å": "O 2.90, O 3.02, O 3.21, O 3.23, O 3.28, O 3.31", "cell's_moment_μB": 0, "atoms_within_3.6_Å_of_the_guest_xyz": "O -1.31 -1.49 -2.11; O 0.81 2.02 2.09; O -2.46 -0.31 2.04; O -1.34 1.91 -2.24; O 0.75 -1.93 2.54; O 1.94 -2.66 0.36"}, "cell 2": {"from_its_crystal_eV": -1.66, "charge_correction_in_that_eV": 0.42, "film's_bonds_changed": "none", "neighbours_Å": "O 2.84, O 3.03, O 3.05, O 3.10, O 3.15, O 3.46", "cell's_moment_μB": 0, "atoms_within_3.6_Å_of_the_guest_xyz": "O 1.23 -2.56 -0.10; O -0.27 2.30 -1.96; O 2.14 1.86 -1.11; O -3.06 0.39 -0.27; O -2.10 0.89 2.17; O 2.37 -1.59 1.94; O -0.21 -2.66 -2.27; Si -3.17 1.37 1.02"}}}}, "charges_with_no_value": {"0": "In r²SCAN an electron lies in the film, away from the guest, in most or all of the cells."}, "doubts": ["Some of these results are doubtful; see the notes after them."], "notes_on_the_results": {"doubts": ["At charge +1 in cell 1, the film ends 0.75 eV lower in r²SCAN once the guest is taken out again, and that gain isn't counted."]}, "run_times": ["the guest's starting places, by geometry alone, 2 runs: 14 s each on 4 vCPUs (AMD EPYC 9755).", "relaxations with a learned potential, and not DFT, 8 runs (111 atoms): 3 to 23 s each on one shared H100.", "relaxations at each charge, in r²SCAN at the searches' cutoff, in our DFT code, 2 runs (111 atoms): 44 to 46 s each on one H100.", "single points in r²SCAN, then r²SCAN+rVV10, then PBEsol, with the search for lower states, in our DFT code, 4 runs (110 to 111 atoms): 56 to 142 s each on 8 vCPUs (AMD EPYC, AMD EPYC 9755).", "single points in HSE06, then DD-PBE0, with the search for lower states, in our DFT code, 2 runs (110 atoms): 13 to 14 s each on one H200.", "relaxations at each charge, in r²SCAN at the searches' cutoff, in our DFT code: 2 s on 4 vCPUs (AMD EPYC 9755).", "relaxations of the film with the guest taken out, in r²SCAN at the searches' cutoff, in our DFT code, 2 runs (110 atoms): 63 to 79 s each on 4 vCPUs (AMD EPYC 9755).", "single points in r²SCAN, with the search for lower states, in our DFT code (110 atoms): 74 s on 8 vCPUs (AMD EPYC 9755).", "single points in HSE06, then DD-PBE0, with the search for lower states, in our DFT code, 2 runs (111 atoms): 19 to 36 s each on one H100.", "the free atom in r²SCAN, in our DFT code (1 atoms): 24 s on 8 vCPUs (AMD EPYC).", "the free atom in r²SCAN+rVV10, in our DFT code (1 atoms): 31 s on 8 vCPUs (AMD EPYC).", "the free atom in PBEsol, in our DFT code (1 atoms): 10 s on 8 vCPUs (AMD EPYC).", "the free atom in HSE06, in our DFT code (1 atoms): 27 s on 8 vCPUs (AMD EPYC).", "the free atom in DD-PBE0, in our DFT code (1 atoms): 109 s on 8 vCPUs (AMD EPYC 9755).", "the guest's own crystal, relaxed in r²SCAN, in our DFT code (1 atoms): 12 s on 8 vCPUs (AMD EPYC).", "the guest's own crystal, relaxed in r²SCAN+rVV10, in our DFT code (1 atoms): 15 s on 8 vCPUs (AMD EPYC).", "the guest's own crystal, relaxed in PBEsol, in our DFT code (1 atoms): 9 s on 8 vCPUs (AMD EPYC)."]}